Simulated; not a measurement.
{"formula": "IrPtB", "space_group": "P2_1/m", "property": "relaxed structure and formation energy", "method": {"name": "r²SCAN", "program": "our DFT code", "known_error": "On alloys and other crystals with few anions or none in our tests, it missed measured formation enthalpies by 0.05 eV per atom and volumes by 1.5% on average. Its competing phases and elements may have used any of our builds. Put on one zero, their energies agreed within 0.13 meV per atom in nine of ten, but about one magnetic run in fifty ended in another state."}, "notes": ["The values with spin–orbit coupling rest on a further run, with no atom moved. All the others leave it out. In our tests on six compounds, our DFT code and VASP differed by 0.01 eV per atom on average in the coupling's effect on the formation energy.", "The hull is built from a list of measured and predicted phases of these elements, in the same method. Most of those were relaxed by a learned potential and then loosely by DFT, which in a few left the potential's cell as it was.", "In our tests the cohesive energies of 22 transition metals missed by 0.4 eV per atom on average, and a compound carries its elements' errors in proportion.", "The states at the Fermi level are averaged over about 0.1 eV.", "The formation energy is relative to fcc Ir, fcc Pt and α-rhombohedral B."], "structure": {"cell": {"a": 4.752, "b": 2.834, "c": 5.682, "beta": 90.1}, "sites": [["Ir", "2e", 0.243, 0.25, 0.4973], ["Pt", "2e", 0.2451, 0.25, 0.9999], ["B", "2e", 0.5902, 0.25, 0.2588]], "relaxed_in": "r²SCAN", "before_relaxation": {"source": "a calculated one from the Alexandria database", "space_group": "P2_1/m", "cell": {"a": 4.785, "b": 2.874, "c": 5.694, "beta": 100.36}, "sites": [["Ir", "2e", 0.236, 0.25, 0.471], ["Pt", "2e", 0.2375, 0.25, 0.9703], ["B", "2e", 0.5887, 0.25, 0.2694]]}}, "values": {"formation_energy_eV_per_atom": -0.227, "energy_above_hull_meV_per_atom": 62, "cohesive_energy_eV_per_atom": 6.56, "band_gap_eV": 0.0, "states_at_fermi_level_per_eV_per_atom": 0.35, "unenhanced_sommerfeld_coefficient_mJ_per_K2_per_mol_of_atoms": 0.83, "density_g_per_cm3": 17.28, "volume_Å3_per_atom": 12.75, "magnetic_order": "none", "formation_energy_with_spin_orbit_eV_per_atom": -0.201, "band_gap_with_spin_orbit_eV": 0.0, "states_at_fermi_level_with_spin_orbit_per_eV_per_atom": 0.35, "dimensions_of_bonding": 3, "is_polar": false, "nearest_neighbours_Å": {"Ir–B": 2.13, "Pt–B": 2.19}, "neighbours": {"Ir": "3 B (2 at 2.13 and 1 at 2.14 Å), 6 Ir (2 at 2.71, 2 at 2.82 and 2 at 2.83 Å) and 2 Pt at 2.83 and 2.86 Å", "Pt": "3 B (2 at 2.19 and 1 at 2.20 Å), 6 Pt (2 at 2.73, 2 at 2.81 and 2 at 2.83 Å) and 2 Ir at 2.83 and 2.86 Å", "B": "3 Ir (2 at 2.13 and 1 at 2.14 Å) and 3 Pt (2 at 2.19 and 1 at 2.20 Å) [BIr₃Pt₃ trigonal prism]"}, "lowest_mixture_of_other_formulas": [{"formula": "Ir2B", "space_group": "P2_1/m", "share_of_atoms": 0.5, "formation_energy_eV_per_atom": -0.202, "structure_is_from": "our own calculations"}, {"formula": "Pt2B", "space_group": "Pnnm", "share_of_atoms": 0.5, "formation_energy_eV_per_atom": -0.285, "structure_is_by_analogy": true}], "energy_above_that_mixture_meV_per_atom": 17}, "notes_on_the_results": {"notes": ["DFT reaches this structure both by itself and after a learned potential has taken the relaxation's first steps. No distortion of lower symmetry was looked for, except any that an order of spins or orbitals brings, so the crystal may be unstable against one.", "The crystal lies 62 meV per atom above another structure of this formula, one from our own calculations in space group Fddd. That structure has a formation energy of −0.289 eV per atom and 12.8 Å³ per atom, and is listed with 12 atoms in its primitive cell. On its own mesh of k-points, that structure's gap is zero in r²SCAN.", "No lower state came from starting with parallel spins."]}, "run_times": {"relaxation_and_ground_state": ["The learned potential PET-MAD, first guess at the structure, which DFT may not use (6 atoms): 10 s on 4 vCPUs (AMD EPYC).", "Our DFT code, r²SCAN single point, 6 runs (6 atoms): from 11 s (108 k-points, spin-polarised) to 23 s (420 k-points, spin-polarised, light settings) on 4 vCPUs (Intel Xeon), summing to 1.7 min.", "Our DFT code, r²SCAN relaxation, 3 runs (6 atoms): from 10 s (480 k-points, 8 steps) to 40 s (480 k-points, 9 steps) on 16 vCPUs, summing to 61 s.", "Our DFT code, r²SCAN relaxation, 2 runs (6 atoms): 10 s (192 k-points, 4 steps) and 15 s (180 k-points, 8 steps) on 4 vCPUs (Intel Xeon).", "Our DFT code, r²SCAN single point with band energies (6 atoms, 540 k-points, bands at 698 k-points): 6 s on 16 vCPUs (AMD EPYC).", "Our DFT code, r²SCAN single point with density of states (6 atoms, 270 k-points, 2,160-point k-mesh for the density of states): 16 s on 16 vCPUs (Intel Xeon).", "Our DFT code, r²SCAN+SOC single point with density of states (6 atoms, 270 k-points, 2,160-point k-mesh for the density of states): 19 s on 16 vCPUs (AMD EPYC).", "Together these used 36 vCPU-minutes."]}}